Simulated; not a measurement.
{"defect": "interstitial H", "place": "0.3 Å into the amorphous Al₂O₃ from interface 2, amorphous ZrO₂ over amorphous Al₂O₃", "stack": "amorphous ZrO₂ on amorphous Al₂O₃", "series": ["interstitial H in a stack of amorphous ZrO₂ on amorphous Al₂O₃, by its depth at interface 2, amorphous ZrO₂ over amorphous Al₂O₃"], "model": "The clean cell has 250 atoms and is 11.0 × 11.0 Å in the plane. It repeats 12 Å of amorphous ZrO₂ and 11 Å of amorphous Al₂O₃, with no vacuum. The periodic stack has 12 Å of amorphous ZrO₂ and 11 Å of amorphous Al₂O₃, with two abrupt interfaces and no hydrogen. Both glasses were melted and quenched together, with walls to keep their cations from mixing, on the learned potential NEP89, and then annealed on the learned potential PET-MAD, while a restraint kept the layers from polarising along the normal. This one was chosen from 8 that r²SCAN relaxed, by their energies, gaps, built-in fields and odd coordinations. It was made with Hf, of which Zr then replaced all. r²SCAN aged it by keeping whichever of 294 local disturbances lowered it, and relaxed its atoms and its period at a fixed area. The glass rearranged a little on that replacement, with atoms moving by up to 1.3 Å. It is one model of many possible local structures.", "method": "Plane-wave PAW DFT in our DFT code, with waves that fade out about a cutoff of 510 eV and end at 561, the one k-point (¼, ¼, ¼) and 0.01 eV of Gaussian smearing. The meta-GGA r²SCAN and the screened hybrid HSE06 each relaxed all the atoms, at a fixed lattice. The learned potential PET-MAD, which knows no charge, relaxed 70 starts near this site and proposed 28 forms. Rough neutral single points, and then the relaxed states' orbitals, suggested which charges could be stable with the Fermi level between about 0.0 and 5.8 eV on HSE06's scale below. No charge past ±4 was tried, nor past ±2 in a cell that differs from the clean one only by an O atom or an added H. r²SCAN relaxed the likeliest forms, and some that were built by rule, with the charge +1, 0 or −1. In each charge that it held, it also relaxed any new form among the lowest two that another learned potential found from those forms and 32 or more distortions. That search had two rounds, whose starts and forms are counted together, repeats included. The second had more and other distortions, and handed up to twice as many forms to r²SCAN. HSE06 relaxed the lowest of them and further starts, with the charge +1, 0 or −1. Each charge's lowest state was then solved again, in every functional, with a free spin and a search for lower electronic states. A charge counts only if it stays at the defect. Its periodic images are removed by this study's own solution of Komsa and Pasquarello's model, with a Gaussian charge and a fitted dipole between layers of calculated permittivity, lined up at the far atoms. As a check, HSE06 relaxed each state again in a cell of twice the area, without that search. A layer's band edges are calculated apart, in the same functional on a k-mesh, and lined up by the potential at its inner atoms. They are the bulk material's, and lack a thin layer's confinement, though a monolayer's are those of the lone sheet. A crystal's have r²SCAN's shift from spin–orbit coupling, which nothing else has, and a glass's lie in the tails of its bands. No energy has vibrations or temperature.", "known_errors": "Against 10 measured levels of dangling bonds at Si and SiC under SiO₂, HSE06 was 0.58 eV off on average (28% of the gap). That failed our check, as it did no better between like cases than predicting no change. On Si its +1/0 levels were on average 0.31 eV too low (28%), and its 0/−1 levels 0.13 eV too high (12%). On SiC those of a C adatom over a second-layer C, which may not be the measured centre, were 2.01 eV too high (62%). Against 46 measured levels of main-group defects in bulk crystals, placed in the middle of such stacks' channels, HSE06 gave a value for 43, and was 0.13 eV off on average (7% of the gap). That missed our marks, but beat predicting no change between like cases. Against 24 measured levels of transition metals placed likewise, HSE06 was 0.18 eV off on average (13% of the gap). That passed our check. Against 9 measured levels in insulators, which are less surely assigned, HSE06 gave a value for 7, and was 0.54 eV off on average (8% of the insulator's calculated gap), mostly too low. That missed our marks, but beat predicting no change between like cases. Against 36 measured valence offsets at insulators, HSE06 was 0.73 eV off on average (36% of their size), mostly too low. That missed our marks, but beat predicting no change between like cases. HSE06's isotropic hyperfine couplings were a median of 22% from 9 measured ones. That missed our marks, but beat predicting no change between like cases. A 4×4 k-mesh moved r²SCAN's formation energies of seven defects by up to 0.03 eV (about 1%) in a stack on Si that is 12 Å wide, and a Si vacancy's by 0.18 eV (about 5%) in one of 11 Å. The search for forms had one round unless the method says two, and it can miss a lower one, above all in a glass. After one round, a harder search put some charge over 0.1 eV lower in r²SCAN in 18 of 70 random defects, by 0.55 eV on average (19% of those formation energies) and up to 1.3. After two, a third round did so in 8 of 50 others, by 0.47 eV on average (23% of those formation energies) and up to 1.0. A state with fewer than two unpaired electrons had our DFT code's light search for lower electronic states, and its standard one lowered none of 180 such states. In 139 defects, VASP's r²SCAN levels on the same structures differed by 0.02 eV on average (0.8% of the first layer's HSE06 gap).", "notes": ["In charge 0 the atoms ended in different forms in HSE06 and r²SCAN, so part of their difference is one of structure.", "In HSE06's charge 0 the H is no atom or hydride, but still a proton on an anion, and each electron beyond charge +1 lies on the stack's own atoms beside it.", "In charge +1 it lies 1.9 Å into the amorphous Al₂O₃ from interface 2, amorphous ZrO₂ over amorphous Al₂O₃.", "In HSE06 the valence band of amorphous Al₂O₃ reaches into the gap of amorphous ZrO₂, to 0.39 eV, so a level or a Fermi level under that lies in that band.", "In the cell of twice the area, the stack rearranged far from the defect in charge −1, so that gives no check."], "conventions": "Edges, levels and orbitals count from each functional's own valence edge of amorphous ZrO₂, where that layer comes nearest to the defect. A formation energy has the Fermi level there, and exchanges atoms with H₂ molecules. Atoms keep their numbers in the clean stack. The near atoms' places count from the defect's centre, with z across the layers. Each is at its periodic image nearest that, so a bond may cross the cell's edge. An IAO charge is an atom's charge in our DFT code's intrinsic atomic orbitals. A distortion includes any shift of whole layers against each other, which so small a cell can exaggerate.", "band_edges_eV": {"HSE06": {"amorphous ZrO₂": {"valence": 0.0, "conduction": 5.06}, "amorphous Al₂O₃": {"valence": 0.39, "conduction": 5.83}}, "HISS": {"amorphous ZrO₂": {"valence": 0.0, "conduction": 5.85}, "amorphous Al₂O₃": {"valence": 0.31, "conduction": 6.82}}, "TASK": {"amorphous ZrO₂": {"valence": 0.0, "conduction": 4.67}, "amorphous Al₂O₃": {"valence": 0.49, "conduction": 6.61}}, "r²SCAN": {"amorphous ZrO₂": {"valence": 0.0, "conduction": 3.99}, "amorphous Al₂O₃": {"valence": 0.53, "conduction": 4.9}}}, "lowest held charges as the Fermi level rises through the gap of amorphous ZrO₂": {"HSE06": ["+1", "−1"], "HISS": ["+1", "−1"], "TASK": ["+1", "−1"], "r²SCAN": ["+1", "−1"]}, "charge_transition_levels": [{"charges": "+1/0", "eV": {"HSE06": 4.81, "HISS": 5.42, "TASK": 4.52, "r²SCAN": 4.53}, "against amorphous ZrO₂": {"in the gap": ["HSE06", "HISS", "TASK"], "over the conduction edge": ["r²SCAN"]}, "in_HSE06": {"both_charges_can_be_the_lowest": false, "mass_weighted_distortion_angstrom_root_u": 12.4, "note": "The two charges differ in their bonds, so the distortion and any relaxation energy include that rebonding, which may have a barrier.", "from the edges of amorphous ZrO₂, eV": {"over_valence": 4.81, "under_conduction": 0.26}, "from the edges of amorphous Al₂O₃, eV": {"over_valence": 4.42, "under_conduction": 1.02}, "at the fixed atoms of charge 0": {"vertical_level_eV": 3.38, "relaxation_energy_eV": 1.43}, "eV in a cell of twice the area": 4.79}}, {"charges": "+1/−1", "eV": {"HSE06": 3.61, "HISS": 4.17, "TASK": 3.11, "r²SCAN": 2.83}, "against amorphous ZrO₂": {"in the gap": ["HSE06", "HISS", "TASK", "r²SCAN"]}, "in_HSE06": {"both_charges_can_be_the_lowest": true, "note": "The two charges differ in their bonds, so the distortion and any relaxation energy include that rebonding, which may have a barrier.", "from the edges of amorphous ZrO₂, eV": {"over_valence": 3.61, "under_conduction": 1.45}, "from the edges of amorphous Al₂O₃, eV": {"over_valence": 3.22, "under_conduction": 2.22}}}, {"charges": "0/−1", "eV": {"HSE06": 2.42, "HISS": 2.92, "TASK": 1.7, "r²SCAN": 1.13}, "against amorphous ZrO₂": {"in the gap": ["HSE06", "HISS", "TASK", "r²SCAN"]}, "in_HSE06": {"both_charges_can_be_the_lowest": false, "note": "The two charges differ in their bonds, so the distortion and any relaxation energy include that rebonding, which may have a barrier.", "from the edges of amorphous ZrO₂, eV": {"over_valence": 2.42, "under_conduction": 2.64}, "from the edges of amorphous Al₂O₃, eV": {"over_valence": 2.03, "under_conduction": 3.41}, "at the fixed atoms of charge −1": {"vertical_level_eV": 0.3, "relaxation_energy_eV": 2.12}}}], "U = E(q+1) + E(q−1) − 2E(q), in eV, by q": {"0": {"HSE06": -2.39, "HISS": -2.49, "TASK": -2.82, "r²SCAN": -3.4}}, "charge_states": [{"charge": "+1", "formation_energy_eV": {"HSE06": -3.06, "HISS": -3.64, "r²SCAN": -2.24}, "in_HSE06": {"net_spin_moment_mu_B": 0, "atoms": [{"atom": "H251", "bonds_angstrom": {"O174": 0.963}, "iao_charge": 0.4}, {"atom": "Al139", "bonds_angstrom": {"O76": 1.733, "O185": 1.76, "O235": 1.783, "O112": 1.795}, "bond_angles_degrees": [85.5, 96.4, 98.3, 99.5, 116.1, 150.1], "iao_charge": 1.36, "iao_charge_in_the_clean_stack": 1.33}, {"atom": "O174", "bonds_angstrom": {"H251": 0.963, "Al143": 1.89, "Al135": 1.994}, "bond_angles_degrees": [95.6, 102.9, 110.3], "iao_charge": -0.74, "iao_charge_in_the_clean_stack": -0.89}], "new_bonds_angstrom": {"O174–H251": 0.96}, "broken_bonds_angstrom": {"Al139–O174": 2.37}, "largest_move_of_a_host_atom_angstrom": {"within 5 Å": 0.32, "beyond": 0.17}, "included_correction_for_periodic_images_eV": 0.08, "near_atoms_angstrom": {"O113": [0.88, -0.22, 0.71], "Al121": [1.46, -1.8, 0.22], "O173": [-1.92, -0.58, -1.36], "O71": [1.01, -0.55, -2.16], "Al122": [1.01, 1.18, -1.91], "O180": [0.13, -2.44, -0.74], "O236": [-1.89, 0.24, 1.75], "O68": [-0.59, 1.87, -1.71], "Zr18": [1.78, 1.42, 1.32], "Al129": [-0.53, -1.44, -2.15], "O204": [2.11, 1.81, -0.7], "Zr11": [-0.95, -1.75, 2.2], "Al161": [-3.03, -0.38, 0.44], "Al135": [-2.25, 1.23, -1.81], "O61": [1.13, -2.5, 1.86], "Zr34": [-1.78, 2.47, 1.38], "O49": [-2.54, -2.1, 0.84], "Al143": [-0.9, 3.77, -1.8], "O174": [-2.61, 3.13, -2.29], "H251": [-3.19, 3.54, -1.63], "O185": [-3.24, 2.66, -4.8], "Al139": [-3.79, 4.16, -4.07], "O235": [-3.57, 5.46, -2.86], "O112": [5.47, 4.23, -3.63], "O76": [-3.9, 5.15, -5.48]}}, "change of HSE06's formation energy in a cell of twice the area, eV": 0.01, "higher_forms_without_the_electronic_search": {"r²SCAN": [{"eV_higher": 0.22, "net_spin_moment_mu_B": 0, "new_bonds_angstrom": {"O109–Al170": 1.9, "Al143–O177": 1.98, "O174–H251": 0.97}, "broken_bonds_angstrom": {"Zr7–O109": 3.21, "Al143–O174": 2.72}}, {"eV_higher": 0.28, "net_spin_moment_mu_B": 0, "new_bonds_angstrom": {"O49–H251": 0.99}}, {"eV_higher": 0.56, "net_spin_moment_mu_B": 0, "new_bonds_angstrom": {"O214–H251": 0.98}, "broken_bonds_angstrom": {"Zr10–O214": 2.87}}]}}, {"charge": "0", "formation_energy_eV": {"HSE06": 1.75, "HISS": 1.78, "r²SCAN": 2.29}, "in_HSE06": {"net_spin_moment_mu_B": 1, "atoms": [{"atom": "H251", "bonds_angstrom": {"O113": 0.966}, "iao_charge": 0.37}, {"atom": "Zr34", "bonds_angstrom": {"O193": 1.997, "O230": 2.047, "O87": 2.122, "O42": 2.26, "O236": 2.339, "O189": 2.381, "O214": 2.534}, "iao_charge": 1.44, "iao_charge_in_the_clean_stack": 1.64}, {"atom": "Zr18", "bonds_angstrom": {"O109": 2.032, "O193": 2.052, "O46": 2.1, "O204": 2.116, "O207": 2.158, "O113": 2.269}, "iao_charge": 1.48, "iao_charge_in_the_clean_stack": 1.62}, {"atom": "Zr3", "bonds_angstrom": {"O219": 2.06, "O46": 2.062, "O175": 2.127, "O184": 2.165, "O75": 2.252, "O207": 2.271, "O86": 2.298}, "iao_charge": 1.59, "iao_charge_in_the_clean_stack": 1.58}, {"atom": "O199", "bonds_angstrom": {"Zr35": 2.05, "Zr20": 2.182, "Zr25": 2.198}, "bond_angles_degrees": [102.4, 106.3, 144.4], "iao_charge": -0.8, "iao_charge_in_the_clean_stack": -0.86}, {"atom": "Zr7", "bonds_angstrom": {"O249": 2.054, "O84": 2.071, "O207": 2.088, "O193": 2.13, "O102": 2.142, "O114": 2.247, "O52": 2.4}, "iao_charge": 1.54, "iao_charge_in_the_clean_stack": 1.57}, {"atom": "O109", "bonds_angstrom": {"Al170": 2.026, "Zr18": 2.032, "Zr30": 2.043}, "bond_angles_degrees": [96.6, 97.5, 133.6], "iao_charge": -0.79, "iao_charge_in_the_clean_stack": -0.8}, {"atom": "Zr28", "bonds_angstrom": {"O222": 1.972, "O57": 2.003, "O58": 2.051, "O89": 2.063, "O79": 2.103, "O90": 2.534}, "iao_charge": 1.6, "iao_charge_in_the_clean_stack": 1.62}], "new_bonds_angstrom": {"Zr9–O237": 2.28, "O109–Al170": 2.03, "O113–H251": 0.97}, "broken_bonds_angstrom": {"Zr3–O199": 2.91, "Zr7–O109": 3.16, "Zr28–O184": 3.03, "Zr36–O237": 3.06, "Zr38–O46": 3.18, "O86–Al161": 2.82}, "largest_move_of_a_host_atom_angstrom": {"within 5 Å": 0.58, "beyond": 0.56}, "hirshfeld_spins": {"Zr34": 0.38, "Zr18": 0.29}, "hyperfine_couplings_MHz": [{"atom": "Zr34", "isotope": "Zr-91", "isotropic": -31.9, "principal_values": [-64.5, -19.5, -11.7]}, {"atom": "Zr18", "isotope": "Zr-91", "isotropic": -13.2, "principal_values": [-34.0, -9.6, 3.9]}, {"atom": "O113", "isotope": "O-17", "isotropic": -23.7, "principal_values": [-31.5, -20.0, -19.7]}, {"atom": "O68", "isotope": "O-17", "isotropic": -18.4, "principal_values": [-24.5, -15.3, -15.2]}], "localised_orbitals": [{"eV": 3.82, "spin": "up", "filling": 1.0, "share_on_the_near_atoms": 0.75, "largest_shares": {"Zr34": 0.3, "Zr18": 0.21, "H251": 0.1, "O193": 0.08}}], "included_correction_for_periodic_images_eV": 0.0, "near_atoms_angstrom": {"H251": [0.0, 0.0, 0.0], "O113": [0.59, -0.35, 0.68], "O173": [-1.83, -0.53, -1.4], "Al121": [1.48, -1.88, 0.18], "O71": [0.98, -0.42, -2.21], "O180": [0.21, -2.42, -0.88], "Zr18": [1.59, 1.59, 1.32], "O236": [-1.94, 0.23, 1.75], "Al122": [1.0, 1.33, -2.06], "O68": [-0.62, 1.92, -1.82], "Al129": [-0.49, -1.42, -2.27], "Al161": [-2.69, -0.38, 0.22], "O204": [2.03, 1.79, -0.74], "Zr11": [-0.91, -1.78, 2.24], "O49": [-2.37, -2.1, 0.77], "O61": [1.17, -2.48, 1.83], "Zr34": [-1.69, 2.52, 1.33], "O189": [-3.07, 1.41, -0.26], "O193": [0.06, 2.57, 2.28], "O46": [3.35, 0.45, 1.4], "O230": [-1.1, 3.85, -0.1], "O207": [2.22, 1.67, 3.38], "O109": [2.52, 3.39, 1.17], "Al170": [3.13, 3.21, -0.75], "O79": [-2.31, -1.4, 3.7], "Zr20": [2.14, -2.1, 3.59], "Zr25": [4.71, -0.93, 0.52], "O87": [-3.08, 2.31, 2.93], "O199": [3.92, -1.87, 2.34], "O249": [-0.28, 2.01, 4.79], "Zr7": [1.09, 3.32, 3.99], "O86": [-5.02, 0.25, 1.68], "O214": [-3.86, 3.7, 0.75], "O42": [-1.9, 4.58, 2.24], "Zr3": [4.34, 0.89, 3.16], "O75": [3.15, -0.45, 4.53], "Zr30": [1.85, 5.32, 1.03], "O102": [0.8, 5.09, 2.82], "O219": [5.3, 2.56, 2.44], "O57": [-1.74, -3.68, 4.99], "O222": [-4.6, -3.15, 3.34], "Zr35": [4.78, -3.72, 2.45], "Zr28": [-3.47, -2.68, 4.89], "O184": [-5.11, -0.24, 4.16], "O52": [2.11, 2.29, 5.9], "O84": [2.85, 4.31, 4.45], "O175": [4.59, 1.62, 5.14], "O90": [-2.05, -1.67, 6.73], "O114": [0.28, 4.92, 5.35], "O89": [-4.55, -1.6, 6.29], "O58": [-4.47, -4.15, 5.92]}}, "change of HSE06's formation energy in a cell of twice the area, eV": -0.01, "higher_forms_without_the_electronic_search": {"HSE06": [{"eV_higher": 0.46, "net_spin_moment_mu_B": 1, "new_bonds_angstrom": {"O49–H251": 1.0}}]}}, {"charge": "−1", "formation_energy_eV": {"HSE06": 4.16, "HISS": 4.71, "r²SCAN": 3.42}, "in_HSE06": {"net_spin_moment_mu_B": 0, "atoms": [{"atom": "H251", "bonds_angstrom": {"Zr34": 1.935, "Zr18": 2.019}, "bond_angles_degrees": [113.9], "iao_charge": -0.25}, {"atom": "Zr3", "bonds_angstrom": {"O46": 2.039, "O219": 2.066, "O175": 2.145, "O184": 2.186, "O75": 2.26, "O207": 2.277, "O86": 2.292}, "iao_charge": 1.59, "iao_charge_in_the_clean_stack": 1.58}, {"atom": "O199", "bonds_angstrom": {"Zr35": 2.058, "Zr20": 2.179, "Zr25": 2.219}, "bond_angles_degrees": [101.1, 105.7, 145.2], "iao_charge": -0.81, "iao_charge_in_the_clean_stack": -0.86}, {"atom": "Zr7", "bonds_angstrom": {"O249": 2.056, "O84": 2.076, "O207": 2.083, "O193": 2.109, "O102": 2.134, "O114": 2.292, "O52": 2.407}, "iao_charge": 1.55, "iao_charge_in_the_clean_stack": 1.57}, {"atom": "O109", "bonds_angstrom": {"Al170": 1.994, "Zr30": 2.018, "Zr18": 2.167}, "bond_angles_degrees": [96.6, 96.6, 135.4], "iao_charge": -0.83, "iao_charge_in_the_clean_stack": -0.8}, {"atom": "Zr28", "bonds_angstrom": {"O222": 1.964, "O57": 1.999, "O89": 2.073, "O58": 2.073, "O79": 2.086, "O90": 2.579}, "iao_charge": 1.6, "iao_charge_in_the_clean_stack": 1.62}, {"atom": "O184", "bonds_angstrom": {"Zr37": 2.038, "Zr36": 2.08, "Zr3": 2.186}, "bond_angles_degrees": [93.9, 110.3, 133.9], "iao_charge": -0.76, "iao_charge_in_the_clean_stack": -0.79}, {"atom": "Zr36", "bonds_angstrom": {"O47": 2.056, "O51": 2.072, "O89": 2.078, "O184": 2.08, "O175": 2.104, "O75": 2.235}, "iao_charge": 1.6, "iao_charge_in_the_clean_stack": 1.62}], "new_bonds_angstrom": {"Zr9–O237": 2.27, "Zr18–H251": 2.02, "Zr34–H251": 1.93, "O109–Al170": 1.99}, "broken_bonds_angstrom": {"Zr3–O199": 2.87, "Zr7–O109": 3.1, "Zr28–O184": 3.01, "Zr36–O237": 3.1, "Zr38–O46": 3.09, "O86–Al161": 2.85}, "largest_move_of_a_host_atom_angstrom": {"within 5 Å": 0.53, "beyond": 0.57}, "localised_orbitals": [{"eV": 0.78, "spin": "both", "filling": 1.0, "share_on_the_near_atoms": 0.83, "largest_shares": {"H251": 0.39, "O113": 0.14, "O68": 0.07, "O193": 0.06}}], "included_correction_for_periodic_images_eV": 0.04, "near_atoms_angstrom": {"O113": [0.64, -0.44, 0.92], "H251": [-0.33, 1.57, 0.31], "Al121": [1.46, -1.86, 0.25], "Zr18": [1.44, 1.43, 1.28], "O173": [-1.87, -0.53, -1.43], "O71": [0.99, -0.48, -2.2], "Al122": [0.95, 1.25, -2.01], "O180": [0.19, -2.44, -0.82], "O236": [-1.97, 0.25, 1.76], "Al129": [-0.51, -1.42, -2.22], "Al161": [-2.67, -0.37, 0.21], "O204": [2.0, 1.74, -0.73], "O68": [-0.64, 1.94, -1.99], "Zr11": [-0.83, -1.72, 2.18], "O49": [-2.36, -2.09, 0.76], "Zr34": [-1.69, 2.52, 1.31], "O193": [0.03, 2.55, 2.3], "O61": [1.19, -2.63, 1.87], "O46": [3.38, 0.5, 1.36], "O207": [2.16, 1.58, 3.36], "O109": [2.45, 3.35, 1.18], "Al170": [3.09, 3.18, -0.7], "O79": [-2.32, -1.39, 3.66], "Zr20": [2.14, -2.16, 3.59], "Zr25": [4.7, -0.92, 0.5], "Zr37": [-3.28, 0.4, 3.56], "O199": [3.91, -1.86, 2.35], "O249": [-0.27, 1.98, 4.8], "Zr7": [1.1, 3.27, 3.97], "O86": [-5.03, 0.24, 1.68], "Zr3": [4.31, 0.87, 3.13], "O75": [3.16, -0.47, 4.55], "Zr30": [1.86, 5.27, 1.05], "O102": [0.8, 5.07, 2.86], "O219": [5.3, 2.55, 2.45], "O57": [-1.73, -3.68, 4.99], "O222": [-4.6, -3.17, 3.33], "Zr28": [-3.45, -2.68, 4.85], "Zr35": [4.77, -3.73, 2.44], "O184": [-5.11, -0.26, 4.14], "O52": [2.12, 2.25, 5.9], "O84": [2.86, 4.27, 4.44], "O175": [4.6, 1.6, 5.13], "O90": [-2.01, -1.67, 6.73], "O114": [0.29, 4.88, 5.38], "Zr36": [4.88, -0.31, 5.96], "O89": [-4.53, -1.61, 6.26], "O51": [4.02, -2.05, 6.7], "O58": [-4.44, -4.16, 5.91], "O47": [-5.19, 0.55, 7.58]}}, "higher_forms_without_the_electronic_search": {"r²SCAN": [{"eV_higher": 0.24, "net_spin_moment_mu_B": 0, "new_bonds_angstrom": {"Zr32–H251": 1.96, "Al141–H251": 1.92}, "broken_bonds_angstrom": {"Al147–O183": 2.7}}, {"eV_higher": 0.54, "net_spin_moment_mu_B": 0, "new_bonds_angstrom": {"Zr9–O237": 2.29, "O115–Al168": 2.04, "Al139–H251": 1.8, "Al143–H251": 1.85}, "broken_bonds_angstrom": {"Zr36–O237": 3.03, "O86–Al161": 2.62}}, {"eV_higher": 0.58, "net_spin_moment_mu_B": 0, "new_bonds_angstrom": {"Zr9–O237": 2.35, "Zr19–O215": 2.39, "Zr25–H251": 1.98, "Al167–H251": 1.65}, "broken_bonds_angstrom": {"Zr28–O184": 2.88, "Zr33–O215": 2.89, "Zr36–O237": 2.98, "O86–Al161": 2.81, "O91–Al167": 2.91}}, {"eV_higher": 0.78, "net_spin_moment_mu_B": 0, "new_bonds_angstrom": {"Zr9–O237": 2.27, "Zr38–H251": 2.19, "Al144–H251": 1.77}, "broken_bonds_angstrom": {"Zr3–O199": 2.85, "Zr36–O237": 3.16, "Zr38–O46": 3.09, "O86–Al161": 2.73}}, {"eV_higher": 0.94, "net_spin_moment_mu_B": 0, "new_bonds_angstrom": {"Al144–H251": 1.6}}, {"eV_higher": 1.31, "net_spin_moment_mu_B": 0, "new_bonds_angstrom": {"Zr30–O230": 2.35, "Zr32–H251": 2.21, "Zr34–O68": 2.69, "Zr34–H251": 2.04, "Al143–H251": 1.86}}]}}], "agreement_of_the_functionals": {"formation_energies_of_one_sign": "3 of 3"}, "run_times": ["r²SCAN relaxation in our DFT code, 30 runs (250 to 251 atoms): 46 to 427 s each on 16 vCPUs (AMD EPYC, Intel Xeon).", "search of the defect's forms with the learned potential PET-MAD, 2 runs (251 atoms): 293 to 445 s each on 16 vCPUs (AMD EPYC, Intel Xeon).", "r²SCAN single point with a search for lower states in our DFT code, 5 runs (250 to 251 atoms): 138 to 522 s each on 16 vCPUs (AMD EPYC, Intel Xeon).", "r²SCAN rough single points on the proposed forms in our DFT code, 8 runs (251 atoms): 66 to 129 s each on 16 vCPUs (AMD EPYC, Intel Xeon).", "relaxations with a learned potential, and not DFT, 6 runs (251 atoms): 9 to 24 s each on one shared H100.", "HSE06 relaxation in our DFT code, 5 runs (250 to 251 atoms): 357 to 2,522 s each on 16 vCPUs (AMD EPYC, Intel Xeon).", "HSE06 single point with a search for lower states in our DFT code, 4 runs (250 to 251 atoms): 613 to 2,281 s each on 32 vCPUs (AMD EPYC, Intel Xeon).", "HISS single point with a search for lower states in our DFT code, 3 runs (251 atoms): 55 to 58 s each on one H100.", "HISS single point with a search for lower states in our DFT code (250 atoms): 638 s on 32 vCPUs (AMD EPYC).", "TASK single point with a search for lower states in our DFT code, 4 runs (250 to 251 atoms): 159 to 365 s each on 16 vCPUs (AMD EPYC, AMD EPYC 9755, Intel Xeon).", "HSE06 single point with a search for lower states in our DFT code, 2 runs (251 atoms): 38 to 80 s each on one H100.", "HSE06 relaxation in our DFT code, 4 runs (500 to 501 atoms): 23 to 92 s each on one H100."]}